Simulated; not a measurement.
{"formula": "Ba3Sb2O8", "space_group": "R-3m", "property": "Mössbauer parameters", "of": {"nucleus": "121Sb"}, "method": {"name": "r²SCAN", "program": "dft", "known_error": "In our tests its isomer shifts missed 16 measured ones by 0.5 mm/s on average, and its quadrupole couplings missed 83 measured ones of various elements, three of them Sb's, by 10% in the median."}, "notes": ["The parameters are for atoms at rest. Velocities are for the γ ray of 37.13 keV. The coupling is eQVzz, for the ground level's tabulated quadrupole moment Q of −543 mb (Stone, IAEA, INDC(NDS)-0833, 2021).", "The isomer shift is against InSb, from the density at the nucleus by a straight line that is fitted to the measured shifts of 16 sites. In our tests that line put InSb itself at +0.47 mm/s, and not at zero. How well it ranks similar crystals hasn't been tested.", "Spin–orbit coupling is left out, which can move the gradients at and beside Sb. In our tests it moved some heavy elements' by next to nothing, and Bi's in Bi₂Se₃ by over half.", "The remaining notes are on the crystal's structure and ground state.", "The gap in r²SCAN is typically 20 to 30% too narrow, by our tests."], "structure": {"cell": {"a": 6.07, "c": 21.451}, "sites": [["Ba", "3a", 0, 0, 0], ["Ba", "6c", 0, 0, 0.2004], ["Sb", "6c", 0, 0, 0.4059], ["O", "6c", 0, 0, 0.3186], ["O", "18h", 0.1646, 0.8354, 0.1017]], "relaxed_in": "r²SCAN", "starting_structure": "a calculated one, made by putting other elements into a structure from the Materials Project or the Crystallography Open Database and relaxing it with the learned potential PET-OMat"}, "values": {"sites": {"Sb": {"isomer_shift_mm_per_s": 6.26, "quadrupole_coupling_mm_per_s": 0.6, "Vzz_1e21_V_per_m2": -1.37, "asymmetry": 0, "Vzz_axis": "along c (towards a neighbouring O)"}}}, "ground_state": {"method": "r²SCAN", "program": "dft", "energy_above_hull_meV_per_atom": 60, "magnetic_order": "none"}, "notes_on_the_results": {"notes": ["By Löwdin's projections, Sb's valence shell holds 1.01 s and 1.85 p electrons, of which the p orbital along the axis of Vzz holds 0.61 electrons, and the two across it 0.62 each on average. These counts move charge from anions to cations, so they compare only between sites with like neighbours, and to about 0.03 electron. In our tests an imbalance of under 0.2 electron followed the gradient poorly. In a few test crystals an s electron was worth about −19 mm/s of shift, and a p electron +1."]}, "run_times": {"this_property": ["r²SCAN single point with electric field gradients (13 atoms, 196 k-points): 9 s on 4 vCPUs (AMD EPYC).", "r²SCAN single point (13 atoms, 196 k-points): 12 s on 4 vCPUs (AMD EPYC).", "Together these used 84 vCPU-seconds."]}}